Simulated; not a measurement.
{"material": "amorphous Si₀.₉Al₀.₁N₁.₃ on 4H-SiC", "family": "amorphous insulators on GaN and silicon carbide", "design": {"channel": "4H-SiC", "host": "Si", "guest": "Al", "share": 0.1, "nitrogen": 1}, "what": "one periodic stack of amorphous Si₀.₉Al₀.₁N₁.₃ and 4H-SiC(0001), with two interfaces", "formula": "Al6C120H24N82Si171", "method": "Quenched from the melt with the learned potential PET-MAD, and partly relaxed in r²SCAN with the channel's inner planes held. The barriers use this stack's line-up, HSE06 edges for the channel, and dielectric-dependent PBE0 edges for the vibrating glass. The channel is two mirrored halves, whose backs are capped with hydrogen and face each other across a gap.", "check_against_measurements": {"summary": "Barriers for holes were compared with 18 photoemission values from three groups, mostly of simple oxides on GaN. A change of insulator within one group's values was 0.63 eV off, against 1.03 eV for predicting no change, but among the metal oxides alone it was hardly better than predicting no change. Barriers for electrons failed the same check (1.6 eV off, no better than no change), and oxynitrides, the interface's own dipole and the other properties are unchecked.", "properties": {"barrier for holes": {"bar": "missed, with an error in a change of 0.63 eV, where 0.5 was allowed and predicting no change gives 1.03", "least_change_taken_as_resolved": "0.65 eV"}}, "failed": {"barrier for electrons": "an error in a change of 1.63 eV, against a bar of 0.50 and 1.60 for predicting no change"}}, "known_limit": "Against 12 measured cases on GaN and SiC, ten of this method's conduction edges were within about 0.8 eV, as often high as low. MgO's was about 3 eV too low, and that of an oxide of Al and Ti 1.5 eV too high. So a change in the barrier for electrons between insulators was no better than predicting none.", "caveats": ["By our own rule, a cell is partly crystallised if its cations' strongest Bragg peak is over half a perfect crystal's. Glassy ones have 0.15 to 0.4 of it, and some lie between.", "The hybrid's gaps of these glasses can miss those of real films by about 2 eV either way. Silica's is 9.9 eV against a measured 8.9 (Afanas'ev and Stesmans, 2000), and MgO's barriers on GaN are 2.3 eV for holes and 0.1 for electrons, against a measured 1.2 and 2.8 (Supardan and colleagues, 2019)."], "quench_ps": 13.8, "partly_crystallised": false, "strongest_bragg_peak_of_the_cations": 0.222, "barriers_ev": {"electrons": 1.044, "holes": 0.558}, "r2scan_gap_at_one_k_point_ev": 1.006, "largest_force_left_ev_angstrom": 0.055, "structure_from_learned_potential": {"lattice_angstrom": [[9.228, 5.328, 0.0], [-9.228, 5.328, 0.0], [0.0, 0.0, 46.416]], "sites_fractional": [["Si", 0.0002, 0.5032, 0.5917], ["Si", 0.1549, 0.8324, 0.5924], ["Si", 0.0018, 0.0115, 0.5917], ["Si", 0.1591, 0.3355, 0.5917], ["Si", 0.3257, 0.6763, 0.5942], ["Si", 0.3275, 0.175, 0.5912], ["Si", 0.5003, 0.5055, 0.591], ["Si", 0.6552, 0.837, 0.5929], ["Si", 0.4962, 0.0047, 0.5905], ["Si", 0.6581, 0.3332, 0.5893], ["Si", 0.8291, 0.6709, 0.5832], ["Si", 0.8289, 0.1748, 0.5908], ["C", 0.1622, 0.6716, 0.5774], ["C", 0.3252, 0.0025, 0.5792], ["C", 0.1637, 0.1727, 0.5761], ["C", 0.3308, 0.5076, 0.5799], ["C", 0.4927, 0.8363, 0.5773], ["C", 0.4954, 0.3381, 0.576], ["C", 0.6633, 0.6743, 0.5771], ["C", 0.8283, 0.0029, 0.5793], ["C", 0.6612, 0.1694, 0.5756], ["C", 0.83, 0.5027, 0.578], ["C", 0.9955, 0.8398, 0.577], ["C", 0.9966, 0.338, 0.5762], ["Si", 0.167, 0.6676, 0.5368], ["Si", 0.3318, 0.0001, 0.5372], ["Si", 0.1662, 0.1681, 0.5362], ["Si", 0.3323, 0.5015, 0.5376], ["Si", 0.4984, 0.8336, 0.5367], ["Si", 0.4983, 0.3334, 0.536], ["Si", 0.6654, 0.6683, 0.5356], ["Si", 0.8323, 0.0007, 0.5373], ["Si", 0.6656, 0.1666, 0.5359], ["Si", 0.8332, 0.4996, 0.5358], ["Si", 0.0004, 0.8353, 0.5357], ["Si", 0.9999, 0.3341, 0.5363], ["C", 0.1667, 0.5, 0.5227], ["C", 0.3333, 0.8333, 0.5227], ["C", 0.1667, 1.0, 0.5227], ["C", 0.3333, 0.3333, 0.5227], ["C", 0.5, 0.6667, 0.5227], ["C", 0.5, 0.1667, 0.5227], ["C", 0.6667, 0.5, 0.5227], ["C", 0.8333, 0.8333, 0.5227], ["C", 0.6667, 1.0, 0.5227], ["C", 0.8333, 0.3333, 0.5227], ["C", 0.0, 0.6667, 0.5227], ["C", 0.0, 0.1667, 0.5227], ["Si", 0.1667, 0.5, 0.4819], ["Si", 0.3333, 0.8333, 0.4819], ["Si", 0.1667, 1.0, 0.4819], ["Si", 0.3333, 0.3333, 0.4819], ["Si", 0.5, 0.6667, 0.4819], ["Si", 0.5, 0.1667, 0.4819], ["Si", 0.6667, 0.5, 0.4819], ["Si", 0.8333, 0.8333, 0.4819], ["Si", 0.6667, 1.0, 0.4819], ["Si", 0.8333, 0.3333, 0.4819], ["Si", 0.0, 0.6667, 0.4819], ["Si", 0.0, 0.1667, 0.4819], ["C", 0.1667, 0.6667, 0.4683], ["C", 0.3333, 0.0, 0.4683], ["C", 0.1667, 0.1667, 0.4683], ["C", 0.3333, 0.5, 0.4683], ["C", 0.5, 0.8333, 0.4683], ["C", 0.5, 0.3333, 0.4683], ["C", 0.6667, 0.6667, 0.4683], ["C", 0.8333, 0.0, 0.4683], ["C", 0.6667, 0.1667, 0.4683], ["C", 0.8333, 0.5, 0.4683], ["C", 0.0, 0.8333, 0.4683], ["C", 0.0, 0.3333, 0.4683], ["Si", 0.1667, 0.6667, 0.4277], ["Si", 0.3333, 0.0, 0.4277], ["Si", 0.1667, 0.1667, 0.4277], ["Si", 0.3333, 0.5, 0.4277], ["Si", 0.5, 0.8333, 0.4277], ["Si", 0.5, 0.3333, 0.4277], ["Si", 0.6667, 0.6667, 0.4277], ["Si", 0.8333, 0.0, 0.4277], ["Si", 0.6667, 0.1667, 0.4277], ["Si", 0.8333, 0.5, 0.4277], ["Si", 0.0, 0.8333, 0.4277], ["Si", 0.0, 0.3333, 0.4277], ["C", 1.0, 0.5, 0.4142], ["C", 0.1667, 0.8333, 0.4142], ["C", 0.0, 0.0, 0.4142], ["C", 0.1667, 0.3333, 0.4142], ["C", 0.3333, 0.6667, 0.4142], ["C", 0.3333, 0.1667, 0.4142], ["C", 0.5, 0.5, 0.4142], ["C", 0.6667, 0.8333, 0.4142], ["C", 0.5, 1.0, 0.4142], ["C", 0.6667, 0.3333, 0.4142], ["C", 0.8333, 0.6667, 0.4142], ["C", 0.8333, 0.1667, 0.4142], ["Si", 1.0, 0.5, 0.3734], ["Si", 0.1667, 0.8333, 0.3734], ["Si", 0.0, 0.0, 0.3734], ["Si", 0.1667, 0.3333, 0.3734], ["Si", 0.3333, 0.6667, 0.3734], ["Si", 0.3333, 0.1667, 0.3734], ["Si", 0.5, 0.5, 0.3734], ["Si", 0.6667, 0.8333, 0.3734], ["Si", 0.5, 1.0, 0.3734], ["Si", 0.6667, 0.3333, 0.3734], ["Si", 0.8333, 0.6667, 0.3734], ["Si", 0.8333, 0.1667, 0.3734], ["C", 0.1667, 0.6667, 0.3598], ["C", 0.3333, 0.0, 0.3598], ["C", 0.1667, 0.1667, 0.3598], ["C", 0.3333, 0.5, 0.3598], ["C", 0.5, 0.8333, 0.3598], ["C", 0.5, 0.3333, 0.3598], ["C", 0.6667, 0.6667, 0.3598], ["C", 0.8333, 0.0, 0.3598], ["C", 0.6667, 0.1667, 0.3598], ["C", 0.8333, 0.5, 0.3598], ["C", 0.0, 0.8333, 0.3598], ["C", 0.0, 0.3333, 0.3598], ["H", 0.1667, 0.6667, 0.3368], ["H", 0.3333, 0.0, 0.3368], ["H", 0.1667, 0.1667, 0.3368], ["H", 0.3333, 0.5, 0.3368], ["H", 0.5, 0.8333, 0.3368], ["H", 0.5, 0.3333, 0.3368], ["H", 0.6667, 0.6667, 0.3368], ["H", 0.8333, 0.0, 0.3368], ["H", 0.6667, 0.1667, 0.3368], ["H", 0.8333, 0.5, 0.3368], ["H", 0.0, 0.8333, 0.3368], ["H", 0.0, 0.3333, 0.3368], ["Si", 0.998, 0.4979, 0.9989], ["Si", 0.1616, 0.8313, 0.9969], ["Si", 0.0009, 0.9985, 0.9995], ["Si", 0.1767, 0.3378, 0.997], ["Si", 0.3386, 0.6737, 0.0005], ["Si", 0.341, 0.1725, 0.0015], ["Si", 0.5017, 0.5055, 0.0002], ["Si", 0.6717, 0.8368, 0.0012], ["Si", 0.5026, 0.0004, 0.0037], ["Si", 0.6714, 0.3325, 0.0013], ["Si", 0.8339, 0.6635, 0.0002], ["Si", 0.8363, 0.1638, 0.0006], ["C", 0.1664, 0.668, 0.0116], ["C", 0.3306, 0.9987, 0.0133], ["C", 0.1692, 0.1687, 0.012], ["C", 0.3343, 0.5032, 0.0135], ["C", 0.5046, 0.8346, 0.0151], ["C", 0.5063, 0.3399, 0.0142], ["C", 0.67, 0.669, 0.0136], ["C", 0.8375, 0.0005, 0.0141], ["C", 0.6714, 0.1669, 0.0155], ["C", 0.8355, 0.4999, 0.0144], ["C", 0.0004, 0.8329, 0.0132], ["C", 0.0055, 0.3342, 0.0117], ["Si", 0.1661, 0.6671, 0.0534], ["Si", 0.3315, 0.999, 0.0542], ["Si", 0.1668, 0.1674, 0.0537], ["Si", 0.3329, 0.5001, 0.0541], ["Si", 0.5009, 0.8331, 0.0551], ["Si", 0.5015, 0.3349, 0.0545], ["Si", 0.6673, 0.667, 0.0544], ["Si", 0.834, 0.0001, 0.0546], ["Si", 0.668, 0.1671, 0.0551], ["Si", 0.8337, 0.5, 0.0545], ["Si", 0.0004, 0.8334, 0.054], ["Si", 0.0016, 0.334, 0.0534], ["C", 0.1667, 0.5, 0.0677], ["C", 0.3333, 0.8333, 0.0677], ["C", 0.1667, 1.0, 0.0677], ["C", 0.3333, 0.3333, 0.0677], ["C", 0.5, 0.6667, 0.0677], ["C", 0.5, 0.1667, 0.0677], ["C", 0.6667, 0.5, 0.0677], ["C", 0.8333, 0.8333, 0.0677], ["C", 0.6667, 1.0, 0.0677], ["C", 0.8333, 0.3333, 0.0677], ["C", 0.0, 0.6667, 0.0677], ["C", 0.0, 0.1667, 0.0677], ["Si", 0.1667, 0.5, 0.1085], ["Si", 0.3333, 0.8333, 0.1085], ["Si", 0.1667, 1.0, 0.1085], ["Si", 0.3333, 0.3333, 0.1085], ["Si", 0.5, 0.6667, 0.1085], ["Si", 0.5, 0.1667, 0.1085], ["Si", 0.6667, 0.5, 0.1085], ["Si", 0.8333, 0.8333, 0.1085], ["Si", 0.6667, 1.0, 0.1085], ["Si", 0.8333, 0.3333, 0.1085], ["Si", 0.0, 0.6667, 0.1085], ["Si", 0.0, 0.1667, 0.1085], ["C", 0.1667, 0.6667, 0.1221], ["C", 0.3333, 0.0, 0.1221], ["C", 0.1667, 0.1667, 0.1221], ["C", 0.3333, 0.5, 0.1221], ["C", 0.5, 0.8333, 0.1221], ["C", 0.5, 0.3333, 0.1221], ["C", 0.6667, 0.6667, 0.1221], ["C", 0.8333, 0.0, 0.1221], ["C", 0.6667, 0.1667, 0.1221], ["C", 0.8333, 0.5, 0.1221], ["C", 0.0, 0.8333, 0.1221], ["C", 0.0, 0.3333, 0.1221], ["Si", 0.1667, 0.6667, 0.1627], ["Si", 0.3333, 0.0, 0.1627], ["Si", 0.1667, 0.1667, 0.1627], ["Si", 0.3333, 0.5, 0.1627], ["Si", 0.5, 0.8333, 0.1627], ["Si", 0.5, 0.3333, 0.1627], ["Si", 0.6667, 0.6667, 0.1627], ["Si", 0.8333, 0.0, 0.1627], ["Si", 0.6667, 0.1667, 0.1627], ["Si", 0.8333, 0.5, 0.1627], ["Si", 0.0, 0.8333, 0.1627], ["Si", 0.0, 0.3333, 0.1627], ["C", 1.0, 0.5, 0.1762], ["C", 0.1667, 0.8333, 0.1762], ["C", 0.0, 0.0, 0.1762], ["C", 0.1667, 0.3333, 0.1762], ["C", 0.3333, 0.6667, 0.1762], ["C", 0.3333, 0.1667, 0.1762], ["C", 0.5, 0.5, 0.1762], ["C", 0.6667, 0.8333, 0.1762], ["C", 0.5, 1.0, 0.1762], ["C", 0.6667, 0.3333, 0.1762], ["C", 0.8333, 0.6667, 0.1762], ["C", 0.8333, 0.1667, 0.1762], ["Si", 1.0, 0.5, 0.217], ["Si", 0.1667, 0.8333, 0.217], ["Si", 0.0, 0.0, 0.217], ["Si", 0.1667, 0.3333, 0.217], ["Si", 0.3333, 0.6667, 0.217], ["Si", 0.3333, 0.1667, 0.217], ["Si", 0.5, 0.5, 0.217], ["Si", 0.6667, 0.8333, 0.217], ["Si", 0.5, 1.0, 0.217], ["Si", 0.6667, 0.3333, 0.217], ["Si", 0.8333, 0.6667, 0.217], ["Si", 0.8333, 0.1667, 0.217], ["C", 0.1667, 0.6667, 0.2306], ["C", 0.3333, 0.0, 0.2306], ["C", 0.1667, 0.1667, 0.2306], ["C", 0.3333, 0.5, 0.2306], ["C", 0.5, 0.8333, 0.2306], ["C", 0.5, 0.3333, 0.2306], ["C", 0.6667, 0.6667, 0.2306], ["C", 0.8333, 0.0, 0.2306], ["C", 0.6667, 0.1667, 0.2306], ["C", 0.8333, 0.5, 0.2306], ["C", 0.0, 0.8333, 0.2306], ["C", 0.0, 0.3333, 0.2306], ["H", 0.1667, 0.6667, 0.2536], ["H", 0.3333, 0.0, 0.2536], ["H", 0.1667, 0.1667, 0.2536], ["H", 0.3333, 0.5, 0.2536], ["H", 0.5, 0.8333, 0.2536], ["H", 0.5, 0.3333, 0.2536], ["H", 0.6667, 0.6667, 0.2536], ["H", 0.8333, 0.0, 0.2536], ["H", 0.6667, 0.1667, 0.2536], ["H", 0.8333, 0.5, 0.2536], ["H", 0.0, 0.8333, 0.2536], ["H", 0.0, 0.3333, 0.2536], ["N", 0.6231, 0.7677, 0.8197], ["Si", 0.931, 0.4634, 0.762], ["N", 0.0694, 0.2954, 0.8159], ["N", 0.985, 0.9922, 0.9618], ["N", 0.2254, 0.3578, 0.9593], ["N", 0.2172, 0.2631, 0.6791], ["N", 0.0648, 0.1444, 0.8693], ["Si", 0.8598, 0.1343, 0.7487], ["N", 0.9001, 0.2886, 0.7689], ["N", 0.3935, 0.071, 0.7734], ["Si", 0.4046, 0.7821, 0.8964], ["Si", 0.8281, 0.3098, 0.9499], ["Al", 0.2361, 0.2135, 0.8861], ["Si", 0.2902, 0.8411, 0.8526], ["N", 0.5384, 0.7199, 0.7341], ["N", 0.8202, 0.1973, 0.6266], ["Al", 0.6352, 0.1154, 0.9006], ["Si", 0.1852, 0.2288, 0.7168], ["N", 0.1101, 0.7316, 0.8463], ["N", 0.9915, 0.7745, 0.7923], ["Si", 0.5911, 0.0541, 0.7001], ["Si", 0.5036, 0.3416, 0.6396], ["Si", 0.337, 0.0527, 0.901], ["Si", 0.7148, 0.4018, 0.8127], ["N", 0.8454, 0.0256, 0.6761], ["N", 0.8412, 0.1586, 0.9628], ["N", 0.842, 0.9688, 0.9098], ["Si", 0.1341, 0.6639, 0.6446], ["N", 0.6002, 0.135, 0.8631], ["Si", 0.4858, 0.5466, 0.897], ["N", 0.6346, 0.3113, 0.6259], ["N", 0.722, 0.6513, 0.761], ["N", 0.0032, 0.5643, 0.7319], ["N", 0.1066, 0.7977, 0.6292], ["N", 0.9901, 0.5768, 0.9091], ["N", 0.5193, 0.0104, 0.6276], ["Si", 0.892, 0.1656, 0.697], ["Si", 0.6205, 0.6675, 0.6476], ["Si", 0.9713, 0.6403, 0.9433], ["N", 0.5302, 0.5903, 0.8614], ["Al", 0.7919, 0.6075, 0.7268], ["Si", 0.006, 0.862, 0.6457], ["Si", 0.0909, 0.7207, 0.8089], ["N", 0.5465, 0.9114, 0.9149], ["N", 0.2076, 0.0857, 0.9209], ["Si", 0.4141, 0.9619, 0.7983], ["Si", 0.9549, 0.3486, 0.8035], ["Al", 0.0812, 0.918, 0.7165], ["N", 0.303, 0.2779, 0.7937], ["Si", 0.0766, 0.9311, 0.9396], ["Si", 0.6758, 0.9111, 0.7978], ["N", 0.542, 0.5102, 0.6271], ["Si", 0.3572, 0.5536, 0.7384], ["N", 0.3587, 0.9898, 0.8309], ["N", 0.9656, 0.485, 0.9621], ["N", 0.2111, 0.0981, 0.7316], ["N", 0.7407, 0.5738, 0.8229], ["Si", 0.1714, 0.6953, 0.7143], ["Si", 0.2436, 0.6106, 0.7925], ["Si", 0.3361, 0.0435, 0.7356], ["Al", 0.9886, 0.3348, 0.644], ["N", 0.3729, 0.37, 0.9103], ["N", 0.0423, 0.3971, 0.8704], ["N", 0.8304, 0.0957, 0.8493], ["N", 0.8432, 0.8079, 0.7177], ["N", 0.4946, 0.609, 0.6775], ["Si", 0.934, 0.4766, 0.6964], ["N", 0.1353, 0.312, 0.6279], ["Si", 0.3037, 0.2624, 0.9408], ["N", 0.9744, 0.8033, 0.9136], ["N", 0.5984, 0.01, 0.8068], ["Si", 0.2444, 0.3877, 0.7998], ["Si", 0.4067, 0.2132, 0.792], ["N", 0.6781, 0.8468, 0.9617], ["Si", 0.5144, 0.8613, 0.9501], ["N", 0.8183, 0.6481, 0.9627], ["N", 0.2782, 0.8664, 0.8915], ["Si", 0.8224, 0.6426, 0.7879], ["Si", 0.5087, 0.1552, 0.9532], ["Si", 0.3521, 0.5408, 0.9464], ["N", 0.8066, 0.7494, 0.6553], ["N", 0.2173, 0.8615, 0.7272], ["N", 0.5361, 0.2706, 0.8185], ["N", 0.312, 0.5506, 0.82], ["N", 0.7583, 0.4438, 0.7062], ["N", 0.3339, 0.2098, 0.6282], ["Si", 0.6972, 0.6839, 0.8419], ["Si", 0.8173, 0.7952, 0.9012], ["N", 0.9502, 0.3366, 0.6837], ["Si", 0.8888, 0.0085, 0.8721], ["N", 0.0176, 0.5063, 0.6281], ["N", 0.4949, 0.1385, 0.9182], ["N", 0.3455, 0.4034, 0.7228], ["N", 0.789, 0.4658, 0.7791], ["Si", 0.6718, 0.6559, 0.9499], ["N", 0.2811, 0.7826, 0.7955], ["N", 0.4042, 0.7711, 0.8596], ["N", 0.5056, 0.3545, 0.6763], ["N", 0.7767, 0.9537, 0.7678], ["N", 0.5065, 0.8832, 0.6824], ["N", 0.041, 0.0189, 0.6279], ["N", 0.5062, 0.5364, 0.963], ["N", 0.0526, 0.5381, 0.7953], ["N", 0.7415, 0.1027, 0.7215], ["N", 0.3661, 0.6937, 0.9635], ["Si", 0.8686, 0.8875, 0.6822], ["N", 0.6619, 0.6465, 0.9135], ["N", 0.3737, 0.1905, 0.9654], ["N", 0.3506, 0.1528, 0.8716], ["Si", 0.9484, 0.4132, 0.8956], ["N", 0.2961, 0.6397, 0.7155], ["N", 0.0086, 0.1821, 0.7265], ["N", 0.6037, 0.8004, 0.6292], ["N", 0.1186, 0.813, 0.9593], ["Al", 0.0653, 0.7363, 0.8855], ["Si", 0.0158, 0.2534, 0.8515], ["Si", 0.6623, 0.1755, 0.6389], ["N", 0.3785, 0.6149, 0.9113], ["Si", 0.7176, 0.7911, 0.7446], ["Si", 0.4648, 0.1525, 0.8475], ["Si", 0.4678, 0.7268, 0.6999], ["N", 0.8114, 0.2755, 0.9139], ["N", 0.8234, 0.8209, 0.8647], ["Si", 0.7042, 0.1337, 0.836], ["Si", 0.4532, 0.6668, 0.8397], ["N", 0.807, 0.3125, 0.8244], ["N", 0.6719, 0.2997, 0.9647], ["Si", 0.1733, 0.1902, 0.6436], ["Si", 0.5993, 0.2897, 0.6946], ["N", 0.5019, 0.9978, 0.9672], ["N", 0.3139, 0.7127, 0.6325], ["N", 0.2592, 0.4977, 0.7691], ["N", 0.4964, 0.1319, 0.7172], ["Si", 0.4846, 0.8527, 0.6439], ["N", 0.6473, 0.1854, 0.6745], ["Si", 0.3917, 0.4178, 0.6864], ["N", 0.0476, 0.9238, 0.6794], ["N", 0.0798, 0.6396, 0.6811], ["Si", 0.8446, 0.0097, 0.9462]]}, "structure_after_r2scan": {"lattice_angstrom": [[9.228, 5.328, 0.0], [-9.228, 5.328, 0.0], [0.0, 0.0, 46.416]], "sites_fractional": [["Si", 0.0011, 0.4986, 0.5913], ["Si", 0.156, 0.8276, 0.592], ["Si", 0.0037, 0.0074, 0.5913], ["Si", 0.1602, 0.3307, 0.5915], ["Si", 0.3266, 0.6716, 0.5937], ["Si", 0.3294, 0.1711, 0.5908], ["Si", 0.5018, 0.5008, 0.5907], ["Si", 0.6559, 0.8321, 0.5923], ["Si", 0.4976, 0.0, 0.5902], ["Si", 0.6596, 0.3285, 0.589], ["Si", 0.8299, 0.6671, 0.5836], ["Si", 0.8302, 0.17, 0.5903], ["C", 0.163, 0.6674, 0.577], ["C", 0.3268, 0.9988, 0.5791], ["C", 0.1653, 0.1694, 0.5758], ["C", 0.3319, 0.5033, 0.5799], ["C", 0.4935, 0.8323, 0.5769], ["C", 0.4971, 0.3343, 0.5757], ["C", 0.6642, 0.6703, 0.5767], ["C", 0.8296, 0.9988, 0.5791], ["C", 0.6624, 0.1653, 0.5753], ["C", 0.8311, 0.4992, 0.5778], ["C", 0.9964, 0.8356, 0.5767], ["C", 0.9978, 0.334, 0.576], ["Si", 0.1671, 0.6669, 0.5367], ["Si", 0.332, 0.9993, 0.5372], ["Si", 0.1664, 0.1676, 0.5361], ["Si", 0.3326, 0.5006, 0.5376], ["Si", 0.4985, 0.833, 0.5366], ["Si", 0.4985, 0.3327, 0.5359], ["Si", 0.6659, 0.6679, 0.5356], ["Si", 0.8325, 0.9998, 0.5373], ["Si", 0.6656, 0.1658, 0.5358], ["Si", 0.8333, 0.4993, 0.5359], ["Si", 1.0, 0.8344, 0.5356], ["Si", 0.0002, 0.3335, 0.5363], ["C", 0.1667, 0.5, 0.5227], ["C", 0.3333, 0.8333, 0.5227], ["C", 0.1667, 1.0, 0.5227], ["C", 0.3333, 0.3333, 0.5227], ["C", 0.5, 0.6667, 0.5227], ["C", 0.5, 0.1667, 0.5227], ["C", 0.6667, 0.5, 0.5227], ["C", 0.8333, 0.8333, 0.5227], ["C", 0.6667, 1.0, 0.5227], ["C", 0.8333, 0.3333, 0.5227], ["C", 0.0, 0.6667, 0.5227], ["C", 0.0, 0.1667, 0.5227], ["Si", 0.1667, 0.5, 0.4819], ["Si", 0.3333, 0.8333, 0.4819], ["Si", 0.1667, 1.0, 0.4819], ["Si", 0.3333, 0.3333, 0.4819], ["Si", 0.5, 0.6667, 0.4819], ["Si", 0.5, 0.1667, 0.4819], ["Si", 0.6667, 0.5, 0.4819], ["Si", 0.8333, 0.8333, 0.4819], ["Si", 0.6667, 1.0, 0.4819], ["Si", 0.8333, 0.3333, 0.4819], ["Si", 0.0, 0.6667, 0.4819], ["Si", 0.0, 0.1667, 0.4819], ["C", 0.1667, 0.6667, 0.4683], ["C", 0.3333, 0.0, 0.4683], ["C", 0.1667, 0.1667, 0.4683], ["C", 0.3333, 0.5, 0.4683], ["C", 0.5, 0.8333, 0.4683], ["C", 0.5, 0.3333, 0.4683], ["C", 0.6667, 0.6667, 0.4683], ["C", 0.8333, 0.0, 0.4683], ["C", 0.6667, 0.1667, 0.4683], ["C", 0.8333, 0.5, 0.4683], ["C", 0.0, 0.8333, 0.4683], ["C", 0.0, 0.3333, 0.4683], ["Si", 0.1667, 0.6667, 0.4277], ["Si", 0.3333, 0.0, 0.4277], ["Si", 0.1667, 0.1667, 0.4277], ["Si", 0.3333, 0.5, 0.4277], ["Si", 0.5, 0.8333, 0.4277], ["Si", 0.5, 0.3333, 0.4277], ["Si", 0.6667, 0.6667, 0.4277], ["Si", 0.8333, 0.0, 0.4277], ["Si", 0.6667, 0.1667, 0.4277], ["Si", 0.8333, 0.5, 0.4277], ["Si", 0.0, 0.8333, 0.4277], ["Si", 0.0, 0.3333, 0.4277], ["C", 1.0, 0.5, 0.4142], ["C", 0.1667, 0.8333, 0.4142], ["C", 0.0, 0.0, 0.4142], ["C", 0.1667, 0.3333, 0.4142], ["C", 0.3333, 0.6667, 0.4142], ["C", 0.3333, 0.1667, 0.4142], ["C", 0.5, 0.5, 0.4142], ["C", 0.6667, 0.8333, 0.4142], ["C", 0.5, 1.0, 0.4142], ["C", 0.6667, 0.3333, 0.4142], ["C", 0.8333, 0.6667, 0.4142], ["C", 0.8333, 0.1667, 0.4142], ["Si", 1.0, 0.5, 0.3734], ["Si", 0.1667, 0.8333, 0.3734], ["Si", 0.0, 0.0, 0.3734], ["Si", 0.1667, 0.3333, 0.3734], ["Si", 0.3333, 0.6667, 0.3734], ["Si", 0.3333, 0.1667, 0.3734], ["Si", 0.5, 0.5, 0.3734], ["Si", 0.6667, 0.8333, 0.3734], ["Si", 0.5, 1.0, 0.3734], ["Si", 0.6667, 0.3333, 0.3734], ["Si", 0.8333, 0.6667, 0.3734], ["Si", 0.8333, 0.1667, 0.3734], ["C", 0.1667, 0.6667, 0.3598], ["C", 0.3333, 0.0, 0.3598], ["C", 0.1667, 0.1667, 0.3598], ["C", 0.3333, 0.5, 0.3598], ["C", 0.5, 0.8333, 0.3598], ["C", 0.5, 0.3333, 0.3598], ["C", 0.6667, 0.6667, 0.3598], ["C", 0.8333, 0.0, 0.3598], ["C", 0.6667, 0.1667, 0.3598], ["C", 0.8333, 0.5, 0.3598], ["C", 0.0, 0.8333, 0.3598], ["C", 0.0, 0.3333, 0.3598], ["H", 0.1667, 0.6667, 0.3368], ["H", 0.3333, 0.0, 0.3368], ["H", 0.1667, 0.1667, 0.3368], ["H", 0.3333, 0.5, 0.3368], ["H", 0.5, 0.8333, 0.3368], ["H", 0.5, 0.3333, 0.3368], ["H", 0.6667, 0.6667, 0.3368], ["H", 0.8333, 0.0, 0.3368], ["H", 0.6667, 0.1667, 0.3368], ["H", 0.8333, 0.5, 0.3368], ["H", 0.0, 0.8333, 0.3368], ["H", 0.0, 0.3333, 0.3368], ["Si", 0.9978, 0.4946, 0.9985], ["Si", 0.1618, 0.8279, 0.9969], ["Si", 0.0022, 0.9959, 0.9993], ["Si", 0.177, 0.3343, 0.9967], ["Si", 0.3386, 0.6711, 0.0001], ["Si", 0.3416, 0.1691, 0.0012], ["Si", 0.5018, 0.5021, 0.0002], ["Si", 0.6724, 0.8339, 0.0012], ["Si", 0.5027, 0.9971, 0.0033], ["Si", 0.6716, 0.3293, 0.0008], ["Si", 0.8346, 0.6607, 0.0001], ["Si", 0.8366, 0.1605, 0.0002], ["C", 0.1668, 0.6648, 0.0115], ["C", 0.3316, 0.9961, 0.0133], ["C", 0.1701, 0.1659, 0.0119], ["C", 0.3345, 0.5008, 0.0132], ["C", 0.5049, 0.8318, 0.0149], ["C", 0.5062, 0.3369, 0.0139], ["C", 0.6702, 0.6663, 0.0135], ["C", 0.8381, 0.9978, 0.0139], ["C", 0.6715, 0.1641, 0.0153], ["C", 0.8358, 0.4972, 0.0142], ["C", 0.0007, 0.8305, 0.0131], ["C", 0.0056, 0.3313, 0.0115], ["Si", 0.166, 0.6664, 0.0534], ["Si", 0.3316, 0.9985, 0.0541], ["Si", 0.1669, 0.1668, 0.0536], ["Si", 0.3327, 0.4997, 0.054], ["Si", 0.501, 0.8328, 0.055], ["Si", 0.5017, 0.3346, 0.0544], ["Si", 0.6674, 0.6666, 0.0544], ["Si", 0.834, 0.9996, 0.0545], ["Si", 0.668, 0.1666, 0.055], ["Si", 0.8336, 0.4994, 0.0544], ["Si", 0.0003, 0.8329, 0.0539], ["Si", 0.0016, 0.3334, 0.0533], ["C", 0.1667, 0.5, 0.0677], ["C", 0.3333, 0.8333, 0.0677], ["C", 0.1667, 1.0, 0.0677], ["C", 0.3333, 0.3333, 0.0677], ["C", 0.5, 0.6667, 0.0677], ["C", 0.5, 0.1667, 0.0677], ["C", 0.6667, 0.5, 0.0677], ["C", 0.8333, 0.8333, 0.0677], ["C", 0.6667, 1.0, 0.0677], ["C", 0.8333, 0.3333, 0.0677], ["C", 0.0, 0.6667, 0.0677], ["C", 0.0, 0.1667, 0.0677], ["Si", 0.1667, 0.5, 0.1085], ["Si", 0.3333, 0.8333, 0.1085], ["Si", 0.1667, 1.0, 0.1085], ["Si", 0.3333, 0.3333, 0.1085], ["Si", 0.5, 0.6667, 0.1085], ["Si", 0.5, 0.1667, 0.1085], ["Si", 0.6667, 0.5, 0.1085], ["Si", 0.8333, 0.8333, 0.1085], ["Si", 0.6667, 1.0, 0.1085], ["Si", 0.8333, 0.3333, 0.1085], ["Si", 0.0, 0.6667, 0.1085], ["Si", 0.0, 0.1667, 0.1085], ["C", 0.1667, 0.6667, 0.1221], ["C", 0.3333, 0.0, 0.1221], ["C", 0.1667, 0.1667, 0.1221], ["C", 0.3333, 0.5, 0.1221], ["C", 0.5, 0.8333, 0.1221], ["C", 0.5, 0.3333, 0.1221], ["C", 0.6667, 0.6667, 0.1221], ["C", 0.8333, 0.0, 0.1221], ["C", 0.6667, 0.1667, 0.1221], ["C", 0.8333, 0.5, 0.1221], ["C", 0.0, 0.8333, 0.1221], ["C", 0.0, 0.3333, 0.1221], ["Si", 0.1667, 0.6667, 0.1627], ["Si", 0.3333, 0.0, 0.1627], ["Si", 0.1667, 0.1667, 0.1627], ["Si", 0.3333, 0.5, 0.1627], ["Si", 0.5, 0.8333, 0.1627], ["Si", 0.5, 0.3333, 0.1627], ["Si", 0.6667, 0.6667, 0.1627], ["Si", 0.8333, 0.0, 0.1627], ["Si", 0.6667, 0.1667, 0.1627], ["Si", 0.8333, 0.5, 0.1627], ["Si", 0.0, 0.8333, 0.1627], ["Si", 0.0, 0.3333, 0.1627], ["C", 1.0, 0.5, 0.1762], ["C", 0.1667, 0.8333, 0.1762], ["C", 0.0, 0.0, 0.1762], ["C", 0.1667, 0.3333, 0.1762], ["C", 0.3333, 0.6667, 0.1762], ["C", 0.3333, 0.1667, 0.1762], ["C", 0.5, 0.5, 0.1762], ["C", 0.6667, 0.8333, 0.1762], ["C", 0.5, 1.0, 0.1762], ["C", 0.6667, 0.3333, 0.1762], ["C", 0.8333, 0.6667, 0.1762], ["C", 0.8333, 0.1667, 0.1762], ["Si", 1.0, 0.5, 0.217], ["Si", 0.1667, 0.8333, 0.217], ["Si", 0.0, 0.0, 0.217], ["Si", 0.1667, 0.3333, 0.217], ["Si", 0.3333, 0.6667, 0.217], ["Si", 0.3333, 0.1667, 0.217], ["Si", 0.5, 0.5, 0.217], ["Si", 0.6667, 0.8333, 0.217], ["Si", 0.5, 1.0, 0.217], ["Si", 0.6667, 0.3333, 0.217], ["Si", 0.8333, 0.6667, 0.217], ["Si", 0.8333, 0.1667, 0.217], ["C", 0.1667, 0.6667, 0.2306], ["C", 0.3333, 0.0, 0.2306], ["C", 0.1667, 0.1667, 0.2306], ["C", 0.3333, 0.5, 0.2306], ["C", 0.5, 0.8333, 0.2306], ["C", 0.5, 0.3333, 0.2306], ["C", 0.6667, 0.6667, 0.2306], ["C", 0.8333, 0.0, 0.2306], ["C", 0.6667, 0.1667, 0.2306], ["C", 0.8333, 0.5, 0.2306], ["C", 0.0, 0.8333, 0.2306], ["C", 0.0, 0.3333, 0.2306], ["H", 0.1667, 0.6667, 0.2536], ["H", 0.3333, 0.0, 0.2536], ["H", 0.1667, 0.1667, 0.2536], ["H", 0.3333, 0.5, 0.2536], ["H", 0.5, 0.8333, 0.2536], ["H", 0.5, 0.3333, 0.2536], ["H", 0.6667, 0.6667, 0.2536], ["H", 0.8333, 0.0, 0.2536], ["H", 0.6667, 0.1667, 0.2536], ["H", 0.8333, 0.5, 0.2536], ["H", 0.0, 0.8333, 0.2536], ["H", 0.0, 0.3333, 0.2536], ["N", 0.6279, 0.7528, 0.8199], ["Si", 0.9369, 0.4514, 0.762], ["N", 0.0758, 0.283, 0.8158], ["N", 0.9876, 0.9882, 0.9614], ["N", 0.227, 0.352, 0.9587], ["N", 0.2226, 0.2548, 0.6788], ["N", 0.0688, 0.1345, 0.8694], ["Si", 0.8649, 0.1221, 0.7485], ["N", 0.9077, 0.2775, 0.7686], ["N", 0.3988, 0.0566, 0.773], ["Si", 0.4077, 0.7718, 0.8963], ["Si", 0.8286, 0.305, 0.9496], ["Al", 0.2405, 0.2027, 0.8859], ["Si", 0.2943, 0.8294, 0.8523], ["N", 0.5446, 0.7098, 0.7335], ["N", 0.8222, 0.1911, 0.626], ["Al", 0.6374, 0.1059, 0.9007], ["Si", 0.1907, 0.2183, 0.7165], ["N", 0.1139, 0.7206, 0.8461], ["N", 0.9961, 0.7578, 0.7909], ["Si", 0.5961, 0.045, 0.6999], ["Si", 0.5079, 0.3355, 0.6393], ["Si", 0.339, 0.042, 0.9009], ["Si", 0.7193, 0.3875, 0.8124], ["N", 0.8501, 0.0163, 0.6752], ["N", 0.842, 0.153, 0.9622], ["N", 0.8452, 0.9588, 0.9096], ["Si", 0.1351, 0.6556, 0.6443], ["N", 0.6038, 0.122, 0.8629], ["Si", 0.489, 0.536, 0.8972], ["N", 0.6359, 0.3024, 0.6255], ["N", 0.7251, 0.64, 0.7611], ["N", 0.0118, 0.547, 0.7316], ["N", 0.1053, 0.7875, 0.6284], ["N", 0.9915, 0.5676, 0.9086], ["N", 0.5229, 0.0029, 0.6271], ["Si", 0.8966, 0.1544, 0.6967], ["Si", 0.6248, 0.6609, 0.6471], ["Si", 0.9711, 0.6367, 0.9426], ["N", 0.5346, 0.577, 0.8616], ["Al", 0.7908, 0.5959, 0.7264], ["Si", 0.0085, 0.8551, 0.6452], ["Si", 0.0945, 0.7064, 0.8087], ["N", 0.5496, 0.9025, 0.9145], ["N", 0.2095, 0.077, 0.9204], ["Si", 0.4196, 0.9482, 0.7982], ["Si", 0.96, 0.3345, 0.8033], ["Al", 0.0857, 0.9059, 0.716], ["N", 0.3085, 0.2651, 0.7922], ["Si", 0.0787, 0.9249, 0.9396], ["Si", 0.6846, 0.8996, 0.7985], ["N", 0.5478, 0.5042, 0.6265], ["Si", 0.3634, 0.5435, 0.7383], ["N", 0.3627, 0.9775, 0.8305], ["N", 0.9649, 0.4804, 0.9615], ["N", 0.2158, 0.0859, 0.7308], ["N", 0.745, 0.5595, 0.823], ["Si", 0.1759, 0.6822, 0.7142], ["Si", 0.2486, 0.5974, 0.793], ["Si", 0.3396, 0.0305, 0.7354], ["Al", 0.9898, 0.327, 0.6436], ["N", 0.3767, 0.3588, 0.9096], ["N", 0.0421, 0.3847, 0.87], ["N", 0.8358, 0.0822, 0.8483], ["N", 0.8473, 0.7969, 0.7175], ["N", 0.4979, 0.5998, 0.6768], ["Si", 0.9396, 0.4653, 0.6966], ["N", 0.1358, 0.3037, 0.6276], ["Si", 0.3047, 0.2556, 0.9404], ["N", 0.9768, 0.7916, 0.9141], ["N", 0.6029, 0.9954, 0.8071], ["Si", 0.251, 0.3751, 0.7995], ["Si", 0.4099, 0.1973, 0.7918], ["N", 0.6799, 0.8411, 0.9613], ["Si", 0.5164, 0.8563, 0.95], ["N", 0.8191, 0.6449, 0.9625], ["N", 0.282, 0.8559, 0.8911], ["Si", 0.8252, 0.628, 0.7877], ["Si", 0.5095, 0.1494, 0.9528], ["Si", 0.3541, 0.5359, 0.9467], ["N", 0.8108, 0.7436, 0.6543], ["N", 0.2223, 0.8497, 0.7261], ["N", 0.54, 0.256, 0.8182], ["N", 0.3181, 0.5369, 0.8202], ["N", 0.7639, 0.4356, 0.7058], ["N", 0.3377, 0.2074, 0.6275], ["Si", 0.7014, 0.6698, 0.8421], ["Si", 0.8196, 0.7846, 0.9014], ["N", 0.9542, 0.3255, 0.6831], ["Si", 0.8931, 0.9974, 0.872], ["N", 0.0199, 0.4987, 0.6276], ["N", 0.4971, 0.1304, 0.9177], ["N", 0.3509, 0.3932, 0.7225], ["N", 0.7924, 0.4522, 0.7786], ["Si", 0.6723, 0.6521, 0.9502], ["N", 0.2851, 0.7691, 0.7952], ["N", 0.409, 0.7599, 0.8594], ["N", 0.5112, 0.3465, 0.676], ["N", 0.7814, 0.9423, 0.7677], ["N", 0.5106, 0.874, 0.6819], ["N", 0.0474, 0.0125, 0.6271], ["N", 0.5067, 0.5318, 0.9628], ["N", 0.0577, 0.525, 0.7951], ["N", 0.7461, 0.0905, 0.7213], ["N", 0.3681, 0.6897, 0.963], ["Si", 0.872, 0.8779, 0.6823], ["N", 0.6636, 0.638, 0.9137], ["N", 0.3742, 0.1837, 0.9648], ["N", 0.3514, 0.1388, 0.871], ["Si", 0.9533, 0.4039, 0.8958], ["N", 0.3017, 0.6284, 0.7151], ["N", 0.0134, 0.171, 0.7261], ["N", 0.6024, 0.7897, 0.6284], ["N", 0.1203, 0.808, 0.9592], ["Al", 0.0702, 0.7263, 0.8851], ["Si", 0.0196, 0.2418, 0.8512], ["Si", 0.6648, 0.1677, 0.6387], ["N", 0.381, 0.6048, 0.9111], ["Si", 0.7228, 0.7815, 0.7448], ["Si", 0.4684, 0.1394, 0.8474], ["Si", 0.4731, 0.7177, 0.6995], ["N", 0.8127, 0.2682, 0.9135], ["N", 0.8285, 0.8095, 0.8648], ["Si", 0.7073, 0.1196, 0.8359], ["Si", 0.4583, 0.654, 0.8399], ["N", 0.8101, 0.2969, 0.8237], ["N", 0.6721, 0.2951, 0.964], ["Si", 0.177, 0.184, 0.6433], ["Si", 0.6033, 0.2804, 0.6946], ["N", 0.5029, 0.9927, 0.9667], ["N", 0.3149, 0.708, 0.6318], ["N", 0.2669, 0.4881, 0.7691], ["N", 0.4992, 0.121, 0.7165], ["Si", 0.486, 0.8446, 0.6435], ["N", 0.6515, 0.1769, 0.6744], ["Si", 0.397, 0.4093, 0.6864], ["N", 0.0508, 0.9142, 0.679], ["N", 0.0841, 0.628, 0.6809], ["Si", 0.8465, 0.004, 0.946]]}, "definitions": "The barrier for holes is the channel's valence edge less the insulator's, and that for electrons is the insulator's conduction edge less the channel's. By our own rule, the glass's valence edge passes over one filled level for every 20 anions, which in oxides usually puts it 0.2 to 0.7 eV under the highest, and with nitrogen can put it further. Its conduction edge passes over up to as many empty levels that are spread over fewer than ten atoms.", "run_times": ["r²SCAN and HSE06 on the channel's crystal (8 atoms): 8 s on 16 vCPUs (Intel Xeon).", "melt, quench and vibrations of the glass with PET-MAD, 6 runs (131 atoms): 1,105 to 1,220 s each on 4 vCPUs (Intel Xeon).", "r²SCAN relaxation of the glass in the DFT code, 6 runs (131 atoms): 86 to 969 s each on 16 vCPUs (AMD EPYC, Intel Xeon).", "levels of the glass in the DFT code, once with HSE06 and twice with dielectric-dependent PBE0, 6 runs (131 atoms): 149 to 343 s each on 16 vCPUs (AMD EPYC, Intel Xeon).", "melt and quench of the insulator on the channel with PET-MAD, 10 runs (307 atoms): 644 to 2,231 s each on 16 vCPUs (AMD EPYC, Intel Xeon).", "r²SCAN relaxation of the stack in the DFT code, 10 runs (403 atoms): 124 to 511 s each on 16 vCPUs (AMD EPYC, Intel Xeon)."]}